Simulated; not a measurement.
{"material": "amorphous SiO₂/largely crystalline HfO₂ with an oxide layer of 50% Lu and 50% Mo", "family": "dipole layers between amorphous silica and largely crystalline hafnia", "design": {"dopant": "Lu", "codopant": "Mo", "share": 50}, "added_cations_1e14_per_cm2": {"Lu": 3.63, "Mo": 3.63}, "method": "Learned potentials made this structure. NEP89 quenched the two films, and PET-MAD relaxed them, and then, with every mass set to 25 u, melted the middle of the stack at 5000 K, held it at 3200 K for 4.5 ps, cooled it to 1400 K in 9 ps and then to 100 K, and relaxed it. r²SCAN at 500 eV (PAW, Γ point, dipole correction) then relaxed it for up to 12 steps, towards 0.12 eV/Å. Atoms tagged 0 stayed where the potentials put them, and those tagged 2 moved as one body. The undoped stacks' and crystalline oxides' values were calculated beforehand in the DFT code, with the same PAW files. A threshold shift is the vacuum step of a blank, which is the same stack with a layer of HfO₂, less this stack's.", "check_against_measurements": "This method missed its check: for six elements, differences between mean shifts were 0.32 V off, where 0.25 was allowed and predicting no change gives 0.44. That supports a large change's direction, and not its size. The other quantities are unchecked. No measured shift was compared for Lu. No measured shift was compared for Mo.", "limits": "There is no silicon channel, gate metal or fixed charge, and the layer was put at the interface by hand. The potentials have no explicit long-range electrostatics. PET-MAD's energies favour large dipoles more than r²SCAN's do, so it probably exaggerates differences between layers. The slab's free faces can set its gap. The melt's height is fixed by an assumed volume for each oxide, which the added thickness mostly repeats.", "note": "This is one small glass. Its step scatters from glass to glass by 0.6 to 1.2 V, depending on the layer, so only the mean of many is a prediction. A state's shares are as the DFT code divides it among the atoms, and another division would give other shares.", "zero_of_the_shifts": "The blank only adds HfO₂ to HfO₂, which should shift nothing, yet its vacuum step lies 0.26 ± 0.05 V from that of the stack with no layer, for an unknown cause. So the zero of these shifts is unsure by about that much, and those from the blank were mostly more negative than the measured ones. This layer's mean shift is negative from the blank and positive from the stack with no layer, so the calculation doesn't show which way it moves a threshold.", "threshold_shift_of_all_cells_V": {"mean": -0.122, "standard_error": 0.081, "cells": 127, "mean_from_the_stack_with_no_layer": 0.147}, "r2SCAN": {"vacuum_step_hafnia_less_silica_eV": -1.25, "slab_gap_eV": 2.61, "highest_filled_state_shares": {"O": 0.95, "Si": 0.0, "Hf": 0.04, "Lu": 0.0, "Mo": 0.0}, "lowest_empty_state_shares": {"O": 0.37, "Si": 0.0, "Hf": 0.05, "Lu": 0.0, "Mo": 0.58}, "threshold_shift_V": -0.541, "largest_force_left_eV_per_angstrom": 0.11, "dopants": {"Lu": {"effective_coordination_number": 4.49, "oxygen_bond_angstrom": 2.155, "share_of_its_oxygens_on_Si": 0.59, "share_of_its_oxygens_on_Hf": 0.12}, "Mo": {"effective_coordination_number": 4.28, "oxygen_bond_angstrom": 1.807, "share_of_its_oxygens_on_Si": 0.0, "share_of_its_oxygens_on_Hf": 0.56}}, "Si_O_Si_bridges": 41, "oxygens_on_one_Si": 14, "O_O_bonds": 0}, "structure_from_the_learned_potentials": {"cell_angstrom": [10.5, 10.5, 30.0], "elements": "O O Si O Si O Si O O O O Si O Si O O Si O O O O O O Si O O O O Si O O O Si Si Si O O Si O O Si O Si O O Si Si O O Si O Si Si O Si Si O O O O O O O O O O O Si O O Si Si Hf O O Hf O Hf Hf O O O O O O Hf O Hf O O O O O Hf Hf O Hf Hf O O Hf Hf O O Hf Hf Hf O O Hf O Hf O O O O O O Hf Hf O O O Hf O Hf O O O O O O O O O O O O Hf O O O Hf Hf Lu O O Mo O O O Mo Mo O Lu O O O Mo O O O Lu O Lu O O O O O", "tags": "11100011000100101010111111001111011110100100110001010000101110011011010122222211221222221121222212211121121121211122221212121121112111112112112111111111111111111111111111", "positions_angstrom": [[4.874, 4.153, 9.676], [3.005, 5.746, 10.091], [8.348, 8.118, 17.254], [10.055, 2.446, 9.049], [4.059, 4.326, 6.099], [10.076, 6.903, 7.891], [2.263, 6.905, 10.902], [7.79, 9.462, 12.052], [9.13, 8.247, 6.012], [6.52, 6.773, 7.854], [8.006, 0.011, 5.944], [4.443, 8.843, 10.74], [5.602, 4.932, 6.033], [1.937, 6.441, 5.791], [1.275, 7.582, 9.812], [5.473, 0.71, 6.682], [7.799, 6.626, 11.18], [7.048, 4.171, 8.086], [9.325, 6.378, 11.627], [9.766, 10.467, 7.797], [9.053, 0.468, 10.334], [5.447, 8.006, 9.815], [3.403, 7.872, 11.468], [3.237, 0.867, 9.568], [4.822, 3.119, 12.641], [10.297, 8.862, 11.813], [3.003, 5.303, 5.253], [2.064, 6.485, 7.417], [9.26, 10.102, 11.779], [1.068, 8.645, 20.838], [4.423, 1.594, 10.454], [3.268, 5.066, 14.92], [3.913, 1.186, 6.526], [10.375, 7.321, 12.408], [6.485, 4.155, 9.625], [5.166, 9.593, 11.965], [0.305, 3.112, 11.377], [9.46, 9.825, 6.307], [6.786, 2.834, 10.586], [7.665, 1.368, 8.139], [1.809, 9.397, 6.049], [7.982, 7.717, 9.941], [6.841, 5.403, 7.031], [6.835, 9.361, 8.058], [6.857, 6.963, 12.414], [0.935, 2.584, 10.03], [6.793, 7.977, 8.913], [0.389, 10.054, 5.524], [3.007, 0.001, 5.816], [6.484, 10.122, 12.72], [3.948, 2.685, 5.807], [3.36, 4.486, 9.171], [1.074, 7.456, 8.252], [0.328, 6.162, 5.486], [9.141, 1.09, 8.813], [9.542, 6.713, 6.364], [3.614, 9.812, 9.743], [3.537, 4.511, 7.58], [6.49, 1.221, 12.391], [1.542, 0.19, 17.296], [2.103, 3.507, 9.394], [3.166, 1.264, 7.971], [1.465, 8.93, 7.612], [9.485, 0.804, 12.798], [1.322, 6.603, 12.164], [2.218, 7.992, 5.287], [7.58, 4.38, 17.349], [5.49, 2.22, 11.514], [8.254, 5.712, 6.251], [1.739, 1.151, 10.136], [6.946, 0.243, 7.188], [6.68, 3.054, 17.56], [9.852, 8.814, 24.309], [2.849, 2.317, 22.741], [8.098, 4.721, 24.736], [8.101, 0.907, 23.221], [9.847, 2.319, 22.738], [4.6, 0.907, 23.224], [4.419, 5.083, 19.499], [6.276, 5.863, 19.364], [2.849, 7.565, 22.724], [1.1, 9.959, 24.741], [9.858, 3.932, 18.844], [8.104, 9.963, 24.742], [9.851, 5.037, 22.921], [6.351, 8.816, 24.313], [6.349, 10.292, 22.932], [1.102, 6.152, 23.204], [9.922, 9.372, 19.123], [3.154, 2.182, 15.716], [4.597, 9.962, 24.747], [9.936, 7.986, 16.96], [9.856, 7.565, 22.721], [2.851, 3.57, 24.322], [6.35, 3.573, 24.317], [8.098, 2.277, 24.693], [2.852, 2.504, 20.603], [9.849, 3.571, 24.32], [9.852, 10.291, 22.926], [6.212, 0.648, 19.505], [1.155, 4.886, 18.902], [9.608, 7.94, 20.534], [4.602, 2.275, 24.697], [7.643, 7.386, 16.03], [6.404, 7.627, 20.463], [1.101, 0.906, 23.22], [8.307, 5.296, 19.167], [5.542, 8.788, 18.869], [1.1, 7.516, 24.68], [0.169, 6.688, 15.775], [1.101, 4.715, 24.738], [2.918, 7.872, 20.663], [2.879, 3.736, 18.941], [7.866, 9.124, 20.61], [6.35, 5.038, 22.916], [8.103, 7.523, 24.675], [6.346, 2.318, 22.737], [2.852, 5.035, 22.924], [1.174, 10.355, 19.356], [8.101, 6.156, 23.202], [5.792, 2.595, 16.261], [4.602, 4.719, 24.738], [8.477, 4.065, 13.217], [2.85, 8.814, 24.312], [10.046, 1.293, 19.194], [8.321, 0.181, 19.213], [1.096, 2.272, 24.694], [4.617, 6.56, 21.059], [1.093, 3.663, 20.772], [4.556, 1.182, 21.123], [6.352, 7.568, 22.723], [1.301, 1.033, 21.045], [2.505, 6.147, 19.827], [3.178, 1.011, 19.151], [7.941, 3.775, 20.519], [4.064, 5.972, 17.587], [4.604, 7.522, 24.675], [8.125, 1.311, 21.026], [6.269, 2.467, 20.654], [2.85, 10.29, 22.928], [4.593, 9.16, 21.055], [4.56, 3.718, 21.011], [4.601, 6.154, 23.203], [9.794, 2.724, 20.554], [6.476, 7.398, 14.386], [1.996, 7.598, 15.67], [10.104, 7.322, 13.98], [8.096, 4.101, 14.938], [8.095, 2.373, 15.223], [5.688, 3.318, 18.827], [4.604, 7.399, 15.321], [4.609, 10.224, 19.535], [3.317, 6.436, 16.035], [9.516, 4.982, 15.575], [8.897, 2.526, 11.836], [7.6, 1.729, 17.846], [4.726, 0.138, 17.172], [7.864, 9.686, 17.371], [3.074, 0.539, 16.393], [7.246, 5.297, 10.43], [8.089, 6.494, 21.088], [6.455, 4.909, 14.79], [4.613, 3.469, 14.682], [10.241, 6.26, 19.646], [6.702, 0.536, 16.151], [3.089, 10.089, 15.005], [6.47, 9.762, 14.305], [1.386, 5.54, 17.013], [8.11, 7.39, 18.698], [2.924, 9.118, 19.084]]}, "structure_after_r2SCAN": {"cell_angstrom": [10.5, 10.5, 30.0], "elements": "O O Si O Si O Si O O O O Si O Si O O Si O O O O O O Si O O O O Si O O O Si Si Si O O Si O O Si O Si O O Si Si O O Si O Si Si O Si Si O O O O O O O O O O O Si O O Si Si Hf O O Hf O Hf Hf O O O O O O Hf O Hf O O O O O Hf Hf O Hf Hf O O Hf Hf O O Hf Hf Hf O O Hf O Hf O O O O O O Hf Hf O O O Hf O Hf O O O O O O O O O O O O Hf O O O Hf Hf Lu O O Mo O O O Mo Mo O Lu O O O Mo O O O Lu O Lu O O O O O", "tags": "11100011000100101010111111001111011110100100110001010000101110011011010122222211221222221121222212211121121121211122221212121121112111112112112111111111111111111111111111", "positions_angstrom": [[4.857, 4.19, 9.677], [2.936, 5.709, 10.128], [8.028, 8.213, 17.171], [10.055, 2.446, 9.049], [4.059, 4.326, 6.099], [10.076, 6.903, 7.891], [2.228, 6.903, 10.922], [7.767, 9.511, 12.091], [9.13, 8.247, 6.012], [6.52, 6.773, 7.854], [8.006, 0.011, 5.944], [4.411, 8.82, 10.696], [5.602, 4.932, 6.033], [1.937, 6.441, 5.791], [1.272, 7.587, 9.812], [5.473, 0.71, 6.682], [7.77, 6.638, 11.174], [7.048, 4.171, 8.086], [9.296, 6.394, 11.616], [9.766, 10.467, 7.797], [9.025, 0.476, 10.329], [5.418, 7.991, 9.772], [3.405, 7.84, 11.465], [3.215, 0.852, 9.557], [4.732, 3.15, 12.553], [10.263, 8.901, 11.787], [3.003, 5.303, 5.253], [2.064, 6.485, 7.417], [9.233, 10.143, 11.789], [0.689, 8.751, 20.726], [4.417, 1.582, 10.406], [2.932, 5.136, 14.824], [3.913, 1.186, 6.526], [10.318, 7.369, 12.394], [6.465, 4.173, 9.616], [5.144, 9.603, 11.888], [0.304, 3.148, 11.369], [9.46, 9.825, 6.307], [6.759, 2.847, 10.564], [7.665, 1.368, 8.139], [1.809, 9.397, 6.049], [7.97, 7.743, 9.952], [6.841, 5.403, 7.031], [6.835, 9.361, 8.058], [6.783, 6.991, 12.363], [0.931, 2.592, 10.028], [6.793, 7.977, 8.913], [0.389, 10.054, 5.524], [3.007, 0.001, 5.816], [6.422, 10.15, 12.688], [3.948, 2.685, 5.807], [3.337, 4.49, 9.17], [1.074, 7.456, 8.252], [0.328, 6.162, 5.486], [9.141, 1.09, 8.813], [9.542, 6.713, 6.364], [3.561, 9.789, 9.722], [3.537, 4.511, 7.58], [6.43, 1.249, 12.372], [1.196, 0.32, 17.179], [2.088, 3.494, 9.354], [3.166, 1.264, 7.971], [1.465, 8.93, 7.612], [9.474, 0.863, 12.78], [1.275, 6.661, 12.19], [2.218, 7.992, 5.287], [7.224, 4.48, 17.249], [5.452, 2.238, 11.473], [8.254, 5.712, 6.251], [1.727, 1.158, 10.145], [6.946, 0.243, 7.188], [6.321, 3.161, 17.46], [9.468, 8.94, 24.204], [2.465, 2.443, 22.636], [7.714, 4.847, 24.631], [7.717, 1.033, 23.116], [9.463, 2.445, 22.633], [4.216, 1.033, 23.119], [4.051, 5.198, 19.404], [5.913, 5.958, 19.289], [2.465, 7.691, 22.619], [0.716, 10.085, 24.636], [9.484, 4.032, 18.751], [7.72, 10.089, 24.637], [9.467, 5.164, 22.816], [5.967, 8.942, 24.208], [5.965, 10.418, 22.827], [0.718, 6.279, 23.099], [9.538, 9.486, 19.031], [2.839, 2.199, 15.451], [4.213, 10.088, 24.642], [9.622, 8.093, 16.913], [9.472, 7.691, 22.616], [2.467, 3.696, 24.217], [5.966, 3.7, 24.212], [7.714, 2.403, 24.588], [2.486, 2.614, 20.501], [9.465, 3.697, 24.215], [9.468, 10.418, 22.821], [5.815, 0.754, 19.386], [0.789, 4.979, 18.823], [9.234, 8.049, 20.43], [4.218, 2.401, 24.592], [7.375, 7.439, 15.942], [6.031, 7.734, 20.371], [0.717, 1.032, 23.115], [7.933, 5.393, 19.081], [5.145, 8.876, 18.811], [0.716, 7.643, 24.575], [-0.149, 6.758, 15.758], [0.717, 4.841, 24.633], [2.529, 7.988, 20.547], [2.52, 3.834, 18.848], [7.485, 9.23, 20.511], [5.966, 5.164, 22.811], [7.719, 7.649, 24.57], [5.962, 2.444, 22.632], [2.468, 5.161, 22.819], [0.789, 10.466, 19.22], [7.717, 6.282, 23.097], [5.445, 2.708, 16.154], [4.218, 4.846, 24.633], [8.258, 4.102, 13.134], [2.466, 8.94, 24.207], [9.666, 1.4, 19.07], [7.936, 0.284, 19.112], [0.712, 2.398, 24.589], [4.235, 6.691, 20.952], [0.722, 3.77, 20.672], [4.191, 1.296, 21.03], [5.968, 7.694, 22.618], [0.903, 1.152, 20.926], [2.132, 6.248, 19.734], [2.821, 1.112, 19.074], [7.568, 3.879, 20.432], [3.743, 6.058, 17.491], [4.22, 7.648, 24.57], [7.746, 1.418, 20.914], [5.898, 2.582, 20.544], [2.466, 10.416, 22.823], [4.175, 9.297, 21.004], [4.192, 3.83, 20.914], [4.217, 6.28, 23.098], [9.429, 2.817, 20.442], [6.199, 7.367, 14.308], [1.683, 7.676, 15.643], [9.946, 7.389, 13.94], [7.807, 4.157, 14.842], [7.786, 2.436, 15.155], [5.324, 3.422, 18.724], [4.296, 7.464, 15.194], [4.222, 10.326, 19.481], [3.008, 6.514, 15.933], [9.208, 5.038, 15.508], [8.876, 2.574, 11.806], [7.231, 1.832, 17.754], [4.338, 0.217, 16.957], [7.492, 9.764, 17.276], [2.694, 0.58, 16.181], [7.243, 5.309, 10.409], [7.718, 6.606, 20.991], [6.173, 4.992, 14.663], [4.294, 3.555, 14.552], [9.868, 6.359, 19.558], [6.338, 0.617, 16.057], [2.636, 10.077, 14.835], [6.285, 9.794, 14.263], [1.058, 5.604, 16.945], [7.747, 7.487, 18.606], [2.549, 9.225, 18.977]]}, "run_times": ["melt and quench of 2 cells with the learned potential PET-MAD, 64 runs (170 atoms): 2,502 to 6,261 s each on 4 vCPUs (AMD EPYC, Intel Xeon).", "r²SCAN relaxation, 128 runs (170 atoms): 121 to 1,230 s each on 16 vCPUs (AMD EPYC, Intel Xeon).", "HSE06 single point, 4 runs (170 atoms): 420 to 879 s each on 16 vCPUs (AMD EPYC)."]}